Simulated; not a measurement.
{"formula": "AgInS2", "space_group": "R-3m", "property": "point defect", "of": {"defect": "F on S's site"}, "method": {"name": "r²SCAN supercell at one k-point, searched from several starting structures in PBEsol, corrected for its size, and set against HSE06's band edges", "program": "VASP 6.6.1, with our DFT code for the band edges and the permittivity, and pydefect 0.10.1 for the correction", "known_error": "Twenty donors' levels were 0.15 eV from measured ones on average, but the seven deeper than 0.1 eV were 0.4 off and the worst 1.4; formation energies were 0.5 eV off for Schottky and Frenkel pairs, nearly all in halides, and a like calculation of neutral oxygen vacancies was 0.8 eV off."}, "notes": ["Charges from +1 to −1 were calculated, in a supercell of 48 atoms whose images lie 10.2 Å apart. There, at one mean-value k-point, away from Γ, VASP relaxed eight defect structures with PBEsol, and then, with r²SCAN, the best at each charge that the defect held. A relaxation stops, often at its first step in the second functional, once it is predicted to gain under 4 meV more in the first or 8 meV in the second, and that gain is counted. One that runs out of steps may have up to 50 meV left. The size correction (after Kumagai and Oba) uses a static permittivity of 17 to 28 by axis. Across a direct gap of only 0.43 eV that permittivity may be too large, and so the correction too small.", "Only the nearest neighbours are listed, so longer bonds may be left out.", "The remaining notes are on the crystal's structure and ground state.", "The measured crystal that matches it was made under high pressure, and may be only metastable at normal pressure.", "A real form can lie above another if it is made at high pressure or temperature. DFT can also misrank two forms, as r²SCAN puts rutile above anatase, and hcp Co above bcc.", "r²SCAN puts Cu's and Ag's filled d levels too high, so such a compound's gap is typically 0.6 to 1.1 eV too narrow, and can close."], "caution": "Some of these results are doubtful; see the notes after them.", "values": {"host_band_gap_eV": 0.91, "stable_charges": [1, 0], "transition_levels": [{"charges": "+1/0", "above_valence_band_eV": 0.9, "below_conduction_band_eV": 0.01, "kind": "shallow donor"}], "formation_energy_with_fermi_level_at_valence_band_top_eV": {"+1": -0.33, "0": 0.56}, "formation_energy_with_fermi_level_in_mid_gap_eV": 0.12, "growth_for_these_energies": {"favours_the_defect": "most", "chemical_potentials_from_elements_at_0_K_eV": {"F": -3.26, "S": -0.38}, "in_equilibrium_with": ["the phases into which the crystal would decompose, in its place", "elemental Ag", "solid AgIn₅S₈ from the Materials Project", "solid InF₃ from the Materials Project"]}}, "structure": {"cell": {"a": 3.787, "c": 19.266}, "sites": [["Ag", "3a", 0, 0, 0], ["In", "3b", 0, 0, 0.5], ["S", "6c", 0, 0, 0.2442]], "relaxed_in": "r²SCAN", "starting_structure": "a calculated one from the Materials Project"}, "ground_state": {"method": "r²SCAN", "program": "our DFT code", "energy_above_hull_meV_per_atom": 44, "magnetic_order": "none"}, "notes_on_the_results": {"notes": ["Aligned by the mean electrostatic potential, HSE06's valence-band top lies 0.45 eV below r²SCAN's, and its conduction-band bottom 0.07 eV above r²SCAN's, whose gap is 0.39 eV with the supercell's settings. Unless it is said below, a deep level stays put while those edges move, so its depth changes by that edge's shift.", "The level (+1/0) is shallow: no deeper state of its electron was found by a search that began in PBEsol, and a hydrogen-like model with a calculated band mass of 0.42 free-electron masses binds it by roughly 0.01 eV.", "At a charge of +1, it has 3 In at 2.37 to 2.42 Å, where S had 3 In at 2.65 Å and 3 Ag at 2.78 Å (of which 3 Ag are now 3.25 Å away), and lies 0.6 Å off the site.", "These energies put the crystal 13 meV per atom above its competing phases of other formulas, which is within the functional's error, so it is taken as level with them, which narrows the chemical potentials' range or fixes them.", "At a charge of −1 the extra electrons spread widely from each of the search's usual starting structures that settled in PBEsol, whose conduction band lies too low. So four distorted starting structures were relaxed again at a k-point where that band lies 0.54 eV higher. None gave a settled structure with those electrons localised in the gap. A DX centre isn't ruled out.", "F₂ is taken as no richer than at 1000 K and 1 bar, and all else is at 0 K. With the Fermi level less than 0.33 eV above the valence-band top its energy is below zero, so it would form until it had pushed the Fermi level back.", "The remaining notes are on the crystal's structure and ground state.", "The crystal lies 44 meV per atom above another structure of this formula, a measured one (COD 1509402) in space group I-42d."]}, "run_times": {"this_property": ["Our DFT code, r²SCAN single point (4 atoms, 108 k-points): 2 s on 4 vCPUs (AMD EPYC).", "Our DFT code, HSE06 single point with band energies (4 atoms, 196 k-points, bands at 2 k-points): 20 s on 16 vCPUs (AMD EPYC).", "Our DFT code, HSE06 single point (4 atoms, 196 k-points): 10 s on 16 vCPUs (AMD EPYC).", "Our DFT code, r²SCAN single point with band energies (4 atoms, 256 k-points, bands at 4 k-points): 3 s on 4 vCPUs (AMD EPYC).", "Our DFT code, r²SCAN DFPT Γ-point phonons, permittivity and Born charges with their ground state (4 atoms, 500 k-points, 2,916-point k-mesh for the density and further k-points of its own for the field's response): 32 s on 16 vCPUs (AMD EPYC).", "pydefect, finite-size charge corrections, 7 runs: 2 s each on 4 vCPUs, summing to 14 s.", "Its runs, timed or not, include those on the perfect crystal, and any on an element, but not those behind its hull of competing phases."]}}